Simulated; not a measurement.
{"title": "Diffusion of Cr through TiSi, by Ti vacancies", "series": ["Cr in silicides, on a metal's site", "Guests in TiSi, on the Ti site"], "method": "Plane-wave PAW DFT in our DFT code, in a neutral periodic cell of the ideal crystal, of fixed size, at 0 K, with no zero-point energy or spin–orbit coupling. The learned potential PET-MAD-S 1.6 proposed starting structures, and gives none of the values. r²SCAN relaxed them with quicker settings: a 2×2×2 k-mesh, a smearing of 0.2 eV, coarser grids, larger cores for a host's late metals, and plane waves that fade out around 390 eV. r²SCAN's energies are single points at those structures, on a 6×6×5 mesh (interpolated from a coarser one) with that cutoff at 510 eV and a search for lower electronic and magnetic states, and are extrapolated from a smearing of 0.1 eV to none. PBEsol, RPBE and optB86b-vdW gave single points on the coarse mesh, with spin only where r²SCAN has moments and with those structures stretched to each one's own lattice, and take r²SCAN's correction for the mesh.", "search": "The potential found 18 forms and tried 63 paths between them. r²SCAN then made 15 relaxations, screened the saddles that could matter by single points, and made 12 climbing-image elastic bands, from bent starts. No saddle's vibrations were calculated. The search allows one vacancy, within 5.8 Å of the guest, and at most one host atom on a wrong site, so it leaves out clusters of vacancies. This is diffusion through the perfect lattice, while in a real film grain boundaries are often much faster.", "definitions": "The migration barrier is the highest saddle of the lowest path found on which the guest can travel without end, over the defect's lowest form. The pair has to travel as a whole, so the vacancy must also get round the guest, or leave it and come back. A binding energy is positive where the two attract. The activation energies are the highest saddle over the lone guest on its site, with and without the cost of making the vacancy, and hold at low temperature while few guests are paired. But where a vacancy costs less than the binding energy, most guests on these sites are paired in equilibrium, so the one with equilibrium vacancies counts from the pair, and equals the migration barrier. Clusters aren't allowed for. A guest that prefers another sort of site has to pay that difference too. A removed host atom goes to a reservoir at either of two limits. Each is where the host meets that pure element (hexagonal close-packed Ti; diamond-cubic Si) or, if that comes first, where the other element's vacancies cost nothing. Each method has its own limits, which are named as in r²SCAN. These are outer bounds, which ignore antisites, the host's other compounds and any that the guest would form. A relaxation volume is by how much the defect would swell the crystal at a fixed shape (which the bulk modulus also assumes), and directions are on the conventional cell's three axes.", "known_errors": "Against measurements, the main method's activation energies with equilibrium vacancies, taken at a pure element's chemical potential or midway between the two and not at these records' narrower limits, were 51% off on average (2.25 eV, and at worst 101% too high, for Mo in MoSi₂) for 10 cases in TiC, ZrC, NbC, NiAl, MoSi₂, TiSi₂, CoSi₂ and TiN, and 9 were too high. That misses our mark for the values. The other functionals erred alike. The cell's size and the search's limits explain a part. The rest, which wasn't tested, is probably that real samples are off stoichiometry, and diffuse by clusters of defects or along boundaries. So diffusion in a real film may be many decades faster. The barrier wasn't checked apart from the other terms. In tests, a final mesh 1.6 times as dense moved 9 barriers by 0.01 eV on average (0.4% of their size, and 0.03 eV at most), and 21 vacancies' formation energies by 0.03 eV on average (1.4% of their size, and 0.13 eV at most). Cells of twice the size moved 14 barriers by 0.09 eV on average (3.0% of their size, and 0.39 eV at most), and 12 vacancies' formation energies by 0.07 eV on average (2.3% of their size, and 0.29 eV at most). VASP in our DFT code's place moved 7 barriers by 0.01 eV on average (0.3% of their size, and 0.02 eV at most), and 4 vacancies' formation energies by 0.01 eV on average (0.3% of their size, and 0.02 eV at most). The search can miss a lower path or form. Of 53 routes that a test searched again, twice as hard and with other potentials, 4 ended with a saddle or a resting form over 0.1 eV lower, and 2 with one that much higher, by up to 23% of the barrier. Binding energies are less sure in proportion. The denser mesh moved 7 of them by 0.03 eV on average (9% of their size, and 0.06 eV at most), and the larger cells moved 10 by 0.04 eV (10%, and 0.14 eV at most).", "host": {"name": "TiSi", "structure": "FeB type", "space_group": "Pnma (62)", "r²SCAN lattice constants, Å": [6.507, 3.631, 4.99], "r²SCAN bulk modulus, GPa": 155, "supercell": "96 sites, at least 11.91 Å from their images", "formation energy, eV per atom": {"r²SCAN": -0.8, "PBEsol": -0.85, "RPBE": -0.74, "optB86b-vdW": -0.77}, "r²SCAN mean Bader charges, e": {"Ti": 1.26, "Si": -1.26}, "r²SCAN chemical potentials, in eV from the pure elements'": {"Ti-rich": {"Ti": 0.0, "Si": -1.61}, "Si-rich": {"Ti": -1.61, "Si": 0.0}}}, "values": {"migration barrier, eV": {"r²SCAN": 3.15, "PBEsol": 3.22, "RPBE": 2.95, "optB86b-vdW": 3.1}, "vacancy's formation energy, eV": {"against pure Ti": {"r²SCAN": 3.43, "PBEsol": 3.44, "RPBE": 3.09, "optB86b-vdW": 3.26}, "Ti-rich": {"r²SCAN": 3.43, "PBEsol": 3.44, "RPBE": 3.09, "optB86b-vdW": 3.26}, "Si-rich": {"r²SCAN": 1.82, "PBEsol": 1.74, "RPBE": 1.61, "optB86b-vdW": 1.71}}, "activation energy with equilibrium vacancies, eV": {"Ti-rich": {"r²SCAN": 6.35, "PBEsol": 6.38, "RPBE": 5.83, "optB86b-vdW": 6.11}, "Si-rich": {"r²SCAN": 4.74, "PBEsol": 4.67, "RPBE": 4.35, "optB86b-vdW": 4.56}}, "binding energy of the lowest pair, eV": {"r²SCAN": 0.23, "PBEsol": 0.28, "RPBE": 0.21, "optB86b-vdW": 0.25}, "activation energy at a fixed concentration of vacancies, eV": {"r²SCAN": 2.92, "PBEsol": 2.94, "RPBE": 2.74, "optB86b-vdW": 2.84}, "r²SCAN binding energy of a pair 4.72 Å apart, partly with the quicker settings, eV": 0.05, "the path's highest hop that moves the guest": {"in which": "the guest moves 3.26 Å", "its top over the lowest pair, eV": {"r²SCAN": 2.47, "PBEsol": 2.92, "RPBE": 2.43, "optB86b-vdW": 2.7}}, "directions": "That barrier is for travel along [0 1 0] or any equivalent. A vacancy that goes further than 5.8 Å from the guest wasn't tried, and might open more directions at that barrier.", "migration barrier in all three dimensions (an upper bound), eV": {"r²SCAN": 3.62, "PBEsol": 3.74, "RPBE": 3.38, "optB86b-vdW": 3.58}, "agreement": "r²SCAN, PBEsol, RPBE and optB86b-vdW put the migration barrier from 2.95 to 3.22 eV, a spread of 9% of r²SCAN's value."}, "rates": {"about": "Each is log₁₀ of a rate in s⁻¹, as ν exp(−E/kT) with that functional's energy. ν is 5.4 THz, the frequency in a sine-shaped well of the limiting hop's r²SCAN height, length and mass. That leaves out the entropy and the number of equivalent hops, which can add two or more decades, and an error of 0.1 eV is 0.75 decades at 400 °C.", "one pair's passages over the highest saddle": {"100 °C": {"r²SCAN": -29.8, "PBEsol": -30.7, "RPBE": -27.1, "optB86b-vdW": -29.1}, "400 °C": {"r²SCAN": -10.8, "PBEsol": -11.3, "RPBE": -9.3, "optB86b-vdW": -10.5}, "800 °C": {"r²SCAN": -2.1, "PBEsol": -2.4, "RPBE": -1.1, "optB86b-vdW": -1.8}}}, "the lowest form, in r²SCAN": {"form": "The guest is on a site of Ti, 0.03 Å from its centre. Empty site: Ti (3.2 Å from the guest).", "guest's nearest atoms' distances, Å": {"Si": [2.52, 2.52, 2.53, 2.53, 2.54, 2.69, 2.72], "Ti": [3.21, 3.22, 3.23, 3.24, 3.25]}, "guest's Bader charge, e": 0.66, "guest's Bader volume, Å³": 12.1, "guest's moment, μB": 2.51, "relaxation volume, Å³": -4.8, "guest's moment in the other methods, μB": {"PBEsol": 0.65, "RPBE": 1.79, "optB86b-vdW": 1.16}, "atoms around the guest (x y z from it, Å)": "Si -0.97 0.05 -2.32; Si 1.76 1.80 0.06; Si -1.45 1.79 1.03; Si 1.76 -1.82 0.06; Si -1.42 -1.81 1.09; Si -0.88 0.01 2.54; Si 2.35 -0.01 -1.38; Ti 0.94 1.81 2.49; Ti 0.94 -1.83 2.48; Ti 0.92 -1.81 -2.51; Ti -2.33 -1.85 -1.29; Ti 0.94 1.82 -2.52; Ti 3.22 -0.01 1.21"}, "the highest saddle, in r²SCAN": {"on a hop in which": "an atom of Ti moves 3.24 Å", "that atom's nearest atoms' distances, Å": {"Si": [2.33, 2.33, 3.01, 3.01, 3.02], "Ti": [2.94, 2.98, 3.01]}, "guest's nearest atoms' distances, Å": {"Si": [2.52, 2.52, 2.53, 2.53, 2.56, 2.65, 2.7], "Ti": [3.19, 3.19, 3.21, 3.22]}, "guest's Bader charge, e": 0.66, "guest's Bader volume, Å³": 12.1, "guest's moment, μB": 2.48, "relaxation volume, Å³": 1.5, "guest's moment in the other methods, μB": {"PBEsol": 0.99, "RPBE": 1.84, "optB86b-vdW": 1.34}, "atoms around the guest (x y z from it, Å)": "Si -1.42 -1.78 1.07; Si 1.74 1.82 0.05; Si -1.41 1.82 1.04; Si -0.72 0.12 -2.43; Si 1.74 -1.87 0.13; Si 2.40 -0.10 -1.13; Si -0.89 0.03 2.54; Ti -2.30 -1.77 -1.33; Ti 0.93 -1.81 -2.46; Ti 0.93 1.83 2.47; Ti 0.92 -1.79 2.51; Ti -2.34 1.86 -1.34; Ti 3.21 0.01 1.26; Ti -3.27 0.03 1.13"}, "path": {"about": "Energies here are r²SCAN's with the quicker settings, over form A, which is the lowest with the final ones. These hops can be repeated without end, and each round advances the guest by 3.63 Å along [0 1 0] on average.", "forms": {"A": {"energy, eV": 0.0, "form": "The guest is on a site of Ti, 0.03 Å from its centre. Empty site: Ti (3.2 Å from the guest)."}, "B": {"energy, eV": 0.04, "form": "The guest is on a site of Ti, 0.03 Å from its centre. Empty site: Ti (3.3 Å from the guest)."}, "C": {"energy, eV": 0.15, "form": "The guest is on a site of Ti, 0.02 Å from its centre. Empty site: Ti (5.0 Å from the guest)."}, "D": {"energy, eV": 0.05, "form": "The guest is on a site of Ti, 0.01 Å from its centre. Empty site: Ti (3.2 Å from the guest)."}, "E": {"energy, eV": 0.1, "form": "The guest is on a site of Ti, 0.02 Å from its centre. Empty site: Ti (3.5 Å from the guest)."}}, "hops": [{"from": "B", "to": "C", "in which": "an atom of Ti moves 3.24 Å", "top, eV": 3.12}, {"from": "C", "to": "B", "in which": "an atom of Ti moves 3.24 Å", "top, eV": 3.12}, {"from": "B", "to": "D", "in which": "the guest moves 3.26 Å", "top, eV": 2.47}, {"from": "D", "to": "E", "in which": "an atom of Ti moves 3.24 Å", "top, eV": 3.07}, {"from": "E", "to": "D", "in which": "an atom of Ti moves 3.24 Å", "top, eV": 3.07}, {"from": "D", "to": "B", "in which": "the guest moves 3.26 Å", "top, eV": 2.47}]}, "run_times": ["r²SCAN relaxation of the perfect supercell, in our DFT code (96 atoms): 67 s on 16 vCPUs (AMD EPYC).", "r²SCAN single points at the full cutoff, on the fine mesh with a search for lower electronic states, and on the coarse mesh, in our DFT code, 11 runs (95 to 96 atoms): 23 to 43 s each on one H100.", "single points in PBEsol, RPBE, optB86b-vdW, in our DFT code, 4 runs (95 to 96 atoms): 10 to 161 s each on one H100.", "relaxations of a reference crystal or molecule in each functional, in our DFT code, 8 runs (2 to 8 atoms): 6 to 78 s each on 8 vCPUs (AMD EPYC).", "a search for forms and paths with the learned potential PET-MAD-S 1.6, which only proposes structures (95 atoms): 453 s on 8 vCPUs (Intel Xeon).", "a stretch of the search for the lowest path, which is many r²SCAN relaxations and elastic bands, in our DFT code (95 atoms): 465 s on one H100.", "a search for single sites' forms with the learned potential PET-MAD-S 1.6, which only proposes structures, 2 runs (95 to 96 atoms): 51 to 288 s each on 4 vCPUs (Intel Xeon).", "r²SCAN relaxations of one site, in our DFT code, 2 runs (95 to 96 atoms): 77 to 247 s each on 8 vCPUs (AMD EPYC, AMD EPYC 9755)."]}